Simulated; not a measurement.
{"formula": "Lu3Al5O12", "space_group": "Ia-3d", "property": "band gap", "method": {"name": "HSE06, without phonons or spin–orbit coupling, but for the values that name the coupling", "program": "dft"}, "structure": {"cell": {"a": 11.898}, "sites": [["Lu", "24c", 0.125, 0, 0.25], ["Al", "16a", 0, 0, 0], ["Al", "24d", 0.375, 0, 0.25], ["O", "96h", 0.0298, 0.0522, 0.6495]], "relaxed_in": "r²SCAN", "starting_structure": "a calculated one from the Materials Project"}, "values": {"band_gap_eV": 6.64, "gap_type": "indirect, but nearly direct", "valence_top_at": "H", "conduction_bottom_at": "Γ", "least_direct_gap_eV": 6.65, "least_direct_gap_at": "Γ", "band_gap_with_spin_orbit_eV": 6.53}, "measured": ["Measured: band gap 7.0 eV (garnet).", "Measured: optical gap 7.5 eV (garnet, Ce3+-activated phosphor host).", "Measured: optical gap 7.28 eV (8 K, host exciton peak)."], "ground_state": {"method": "r²SCAN", "program": "dft", "energy_above_hull_meV_per_atom": 0, "band_gap_eV": 5.29, "magnetic_order": "none"}, "notes_on_the_results": {"notes": ["HSE06 with spin–orbit coupling wasn't run, since it would probably need more memory than a run is given here.", "The gap with spin–orbit coupling is HSE06's, less the 0.11 eV that the coupling takes from the gap in r²SCAN on this structure."], "on_the_method": {"known_error": "In our tests on 19 crystals other than halides to which it gave over 6 eV, HSE06 missed the measured gap, mostly an edge of absorption, by 0.65 eV on average, and was usually too narrow."}}, "run_times": {"this_property": ["HSE06 single point (80 atoms, 2×2×2 k-mesh): 35 s on 16 vCPUs (AMD EPYC).", "r²SCAN+SOC single point with band energies (80 atoms, 3×3×3 k-mesh, with a search for the band edges over many further k-points): 63 s on 16 vCPUs (AMD EPYC).", "Together these used 26 vCPU-minutes.", "Of these, the runs added for a study of the band edges with spin–orbit coupling (methods run: r²SCAN+SOC) used 17 vCPU-minutes.", "A calculation may also rest on runs that weren't added for it."]}}